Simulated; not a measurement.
{"formula": "AgBiSe2", "space_group": "R-3m", "property": "relaxed structure and formation energy", "method": {"name": "r²SCAN", "program": "dft", "known_error": "On compounds other than oxides and halides in our tests, it missed measured formation enthalpies by 0.06 eV per atom and volumes by 1.6% on average. Its competing phases and elements may have used any of our builds. Put on one zero, their energies agreed within 0.13 meV per atom in nine of ten, but about one magnetic run in fifty ended in another state."}, "notes": ["A learned potential took the relaxation's first steps, and DFT finished it. No distortion of lower symmetry was looked for, except any that an order of spins or orbitals brings, so the crystal may be unstable against one.", "The values with spin–orbit coupling rest on a further run, with no atom moved. All the others leave it out. In our tests on four compounds of Pb, formation energies lay 0.12 eV per atom below measured enthalpies on average without the coupling, and 0.03 below with it.", "The hull is built from a list of measured and predicted phases of these elements, in the same method. Most of those were relaxed by a learned potential and then loosely by DFT, which in a few left the potential's cell as it was.", "In our tests the cohesive energies of 22 transition metals missed by 0.4 eV per atom on average, and a compound carries its elements' errors in proportion.", "Without spin–orbit coupling, which lowers free atoms of Tl, Pb, Bi and Po, the cohesive energy is too high.", "The formation energy is relative to fcc Ag, rhombohedral Bi and trigonal Se.", "The relaxed crystal is itself among the listed phases, one from the Materials Project.", "r²SCAN puts Cu's and Ag's filled d levels too high, so such a compound's gap is typically 0.6 to 1.1 eV too narrow, and can close.", "With spin–orbit coupling a gap in r²SCAN is usually too narrow, so it needn't be nearer the real one than the gap without."], "caution": "Some of these results are doubtful; see the notes after them.", "values": {"formation_energy_eV_per_atom": -0.322, "energy_above_hull_meV_per_atom": 0, "cohesive_energy_eV_per_atom": 2.87, "band_gap_eV": 0.49, "gap_is_direct": false, "least_direct_gap_eV": 1.18, "density_g_per_cm3": 7.93, "volume_Å3_per_atom": 24.85, "magnetic_order": "none", "formation_energy_with_spin_orbit_eV_per_atom": -0.258, "band_gap_with_spin_orbit_eV": 0.22, "least_direct_gap_with_spin_orbit_eV": 0.83, "dimensions_of_bonding": 3, "is_polar": false, "nearest_neighbours_Å": {"Ag–Se": 2.88, "Bi–Se": 2.96}, "neighbours": {"Ag": "6 Se at 2.88 Å [AgSe₆ octahedron]", "Bi": "6 Se at 2.96 Å [BiSe₆ octahedron]", "Se": "3 Ag at 2.88 Å and 3 Bi at 2.96 Å"}, "lowest_mixture_of_other_formulas": [{"formula": "AgBi3Se5", "space_group": "C2/m", "share_of_atoms": 0.75, "formation_energy_eV_per_atom": -0.382, "structure_is_by_analogy": true}, {"formula": "Ag2Se", "space_group": "P2_12_12_1", "share_of_atoms": 0.25, "formation_energy_eV_per_atom": -0.132, "structure_is_from": "the Materials Project"}], "energy_above_that_mixture_meV_per_atom": -2}, "measured": ["Measured at an unlisted temperature, in space group P-3m1: a = 4.180 Å and c = 19.670 Å (Geller and Wernick, Acta Crystallographica, 1959; COD 9011023). The relaxed volume is 0.2% larger. The relaxed crystal is more symmetric than the measured one: its cell's shape differs by strains of up to 0.5%, and its atoms are displaced by up to 0.14 Å. The measured crystal has three times as many atoms in its primitive cell.", "The measured temperature of disordering is 580 K, at the transition to the cubic phase (quoted by Kim et al., Advanced Science, 2024).", "The measured band gap is 0.6 eV, at an unstated temperature, for the crystal whose published structure has space group P-3m1 (quoted by Feng et al., Physical Review B, 2019).", "A measured gap includes the effects of vibrations and of spin–orbit coupling, which usually narrow it, and an optical one is lower again by the exciton's binding. Where the gap is indirect, a value that isn't said to be direct or indirect may be the lowest direct gap.", "Measured on AgBiSe2 (P-3m1): density 7.95 g/cm³ (300 K, X-ray density).", "Measured on AgBiSe2 (P-3m1): formation enthalpy -94.1 kJ/mol (298 K, EMF).", "Measured on AgBiSe2 (P-3m1): formation enthalpy -94.1 kJ/mol, or -0.244 eV/atom (298 K, EMF).", "Measured: volume 24.77 Å³/atom (diffraction)."], "structure": {"cell": {"a": 4.172, "c": 19.783}, "sites": [["Ag", "3a", 0, 0, 0], ["Bi", "3b", 0, 0, 0.5], ["Se", "6c", 0, 0, 0.2538]], "relaxed_in": "r²SCAN", "before_relaxation": {"source": "a calculated one from the Materials Project", "space_group": "R-3m", "cell": {"a": 4.172, "c": 19.755}, "sites": [["Ag", "3a", 0, 0, 0], ["Bi", "3b", 0, 0, 0.5], ["Se", "6c", 0, 0, 0.2538]]}}, "notes_on_the_results": {"notes": ["With a gap as narrow as this crystal's, r²SCAN can put the wrong valley lowest, as it does in Ge.", "Through its 6 Se, Ag shares edges with 6 Ag and 6 Bi, and corners with 6 Bi. Through its 6 Se, Bi shares edges with 6 Ag and 6 Bi, and corners with 6 Ag.", "Learned potentials relaxed some other structures of this formula and put them higher, and DFT didn't calculate them, so one may still be lower. The nearest are in space groups I4_1/amd and P-3m1, and are estimated to lie about 35 and 140 meV per atom higher.", "No moments survive from a start with parallel spins.", "The band gap is indirect, from a point near k = (0.21, 0.21, 0) to the zone-boundary point k = (0, 0, 1.5). The least direct gap lies at a point near k = (0.03, 0.02, 1.49). Here k is in the reciprocal axes of the conventional cell."]}, "run_times": {"relaxation_and_ground_state": ["The learned potential PET-MAD, first guess at the structure, which DFT may not use (4 atoms): 10 s on 4 vCPUs (AMD EPYC).", "r²SCAN single point, 3 runs (4 atoms): from 6 s (108 k-points) to 9 s (392 k-points) on 4 vCPUs (AMD EPYC), summing to 22 s.", "r²SCAN relaxation (4 atoms, 196 k-points, 3 steps): 6 s on 4 vCPUs (AMD EPYC).", "r²SCAN single point with band energies, 5 runs (4 atoms, 256 k-points): from 7 s (bands at 38 k-points) to 14 s (bands at 151 k-points) on 4 vCPUs (AMD EPYC), summing to 46 s.", "r²SCAN+SOC single point with band energies (4 atoms, 108 k-points, bands at 11 k-points): 9 s on 4 vCPUs (AMD EPYC).", "r²SCAN+SOC single point with band energies (4 atoms, 108 k-points, with a search for the band edges over many further k-points): 5 s on 16 vCPUs (AMD EPYC).", "Together these used 7.5 vCPU-minutes."]}}